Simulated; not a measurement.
{"formula": "SrNi2Ge2", "space_group": "I4/mmm", "property": "relaxed structure and formation energy", "method": {"name": "r²SCAN", "program": "dft", "known_error": "On alloys and other crystals with few anions or none in our tests, it missed measured formation enthalpies by 0.05 eV per atom and volumes by 1.5% on average."}, "notes": ["A learned potential took the relaxation's first steps, and DFT finished it. No distortion of lower symmetry was looked for, except any that an order of spins or orbitals brings, so the crystal may be unstable against one.", "The hull is built from a list of measured and predicted phases of these elements, in the same method. Most of those were relaxed by a learned potential and then loosely by DFT, which in a few left the potential's cell as it was.", "In our tests the cohesive energies of 22 transition metals missed by 0.4 eV per atom on average, and a compound carries its elements' errors in proportion.", "The states at the Fermi level are averaged over about 0.1 eV.", "Our list of phases has no other structure of this formula, so none was compared."], "structure": {"cell": {"a": 4.15, "c": 10.358}, "sites": [["Sr", "2a", 0, 0, 0], ["Ni", "4d", 0, 0.5, 0.25], ["Ge", "4e", 0, 0, 0.357]], "relaxed_in": "r²SCAN", "before_relaxation": {"source": "a calculated one from the Materials Project", "space_group": "I4/mmm", "cell": {"a": 4.155, "c": 10.328}, "sites": [["Sr", "2a", 0, 0, 0], ["Ni", "4d", 0, 0.5, 0.25], ["Ge", "4e", 0, 0, 0.357]]}}, "values": {"formation_energy_eV_per_atom": -0.521, "energy_above_hull_meV_per_atom": 0, "cohesive_energy_eV_per_atom": 4.29, "band_gap_eV": 0.0, "states_at_fermi_level_per_eV_per_atom": 0.59, "unenhanced_sommerfeld_coefficient_mJ_per_K2_per_mol_of_atoms": 1.39, "density_g_per_cm3": 6.52, "volume_Å3_per_atom": 17.84, "magnetic_order": "none", "dimensions_of_bonding": 3, "is_polar": false, "nearest_neighbours_Å": {"Ni–Ge": 2.35, "Sr–Ge": 3.29}, "neighbours": {"Sr": "8 Ge at 3.29 Å and 8 Ni at 3.32 Å [2 more Ge at 3.70 Å]", "Ni": "4 Ge at 2.35 Å, 4 Ni at 2.93 Å and 4 Sr at 3.32 Å", "Ge": "4 Ni at 2.35 Å, 1 Ge at 2.96 Å and 4 Sr at 3.29 Å [1 more Sr at 3.70 Å]"}, "lowest_mixture_of_other_formulas": [{"formula": "SrNi5Ge3", "space_group": "Cmcm", "share_of_atoms": 0.6, "formation_energy_eV_per_atom": -0.428, "structure_is_from": "Alexandria"}, {"formula": "Sr2NiGe3", "space_group": "Fmmm", "share_of_atoms": 0.4, "formation_energy_eV_per_atom": -0.619, "structure_is_from": "Alexandria"}], "energy_above_that_mixture_meV_per_atom": -16}, "measured": ["Measured: band gap 0 eV (ThCr2Si2 type, a metal, no gap)."], "notes_on_the_results": {"notes": ["The formation energy is relative to fcc Sr (ferromagnetic in r²SCAN, unlike the real metal; the moments lower it by about 8 meV per atom), ferromagnetic fcc Ni and diamond Ge.", "The relaxed crystal is itself among the listed phases, one from the Materials Project, and the Materials Project or the COD lists a sample in its space group.", "No lower state came from starting with parallel or opposed spins."]}, "run_times": {"relaxation_and_ground_state": ["r²SCAN single point, 12 runs: from 3 s (5 atoms, 392 k-points, light settings) to 31 s (5 atoms, 400 k-points, spin-polarised, light settings) on 4 vCPUs, summing to 3.6 min.", "r²SCAN relaxation, 2 runs (5 atoms, 512 k-points, spin-polarised, 6 steps): 24 to 29 s each on 16 vCPUs (AMD EPYC).", "r²SCAN single point with band energies (5 atoms, 512 k-points, bands at 210 k-points): 11 s on 4 vCPUs (AMD EPYC).", "Together these used 29 vCPU-minutes."]}}